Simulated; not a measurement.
{"formula": "RbLi2AgBr4", "space_group": "I-42m", "property": "relaxed structure and formation energy", "method": {"name": "r²SCAN+rVV10", "program": "dft"}, "notes": ["The hull is built from a list of measured and predicted phases of these elements, in the same method. Most of those were relaxed by a learned potential and then loosely by DFT, which in a few left the potential's cell as it was.", "In our tests the cohesive energies of 22 transition metals missed by 0.4 eV per atom on average, and a compound carries its elements' errors in proportion.", "The formation energy is relative to bcc Rb, bcc Li, fcc Ag and solid Br₂.", "Our list of phases has no other structure of this formula, so none was compared.", "r²SCAN+rVV10 puts Cu's and Ag's filled d levels too high, so such a compound's gap is typically 1 to 2 eV too narrow, and can close."], "values": {"formation_energy_eV_per_atom": -1.403, "energy_above_hull_meV_per_atom": 75, "cohesive_energy_eV_per_atom": 3.05, "band_gap_eV": 3.53, "gap_is_direct": false, "least_direct_gap_eV": 3.61, "density_g_per_cm3": 3.85, "volume_Å3_per_atom": 28.4, "magnetic_order": "none", "dimensions_of_bonding": 3, "is_polar": false, "nearest_neighbours_Å": {"Li–Br": 2.63, "Ag–Br": 2.69, "Rb–Br": 3.32}, "neighbours": {"Rb": "8 Br (4 at 3.32 and 4 at 3.56 Å) [distorted RbBr₈ triangular dodecahedron]", "Li": "4 Br at 2.63 Å [LiBr₄, with angles of 93 and 153°]", "Ag": "4 Br at 2.69 Å [AgBr₄ tetrahedron]", "Br": "2 Li at 2.63 Å, 1 Ag at 2.69 Å and 2 Rb at 3.32 and 3.56 Å"}, "lowest_mixture_of_other_formulas": [{"formula": "LiBr", "space_group": "Fm-3m", "share_of_atoms": 0.5, "formation_energy_eV_per_atom": -1.736, "structure_is_from": "the Materials Project"}, {"formula": "Rb2AgBr3", "space_group": "Pnma", "share_of_atoms": 0.375, "formation_energy_eV_per_atom": -1.481, "structure_is_from": "the Materials Project"}, {"formula": "AgBr", "space_group": "Fm-3m", "share_of_atoms": 0.125, "formation_energy_eV_per_atom": -0.436, "structure_is_from": "the Materials Project"}], "energy_above_that_mixture_meV_per_atom": 75}, "structure": {"cell": {"a": 7.168, "c": 8.844}, "sites": [["Rb", "2a", 0, 0, 0], ["Li", "4d", 0, 0.5, 0.25], ["Ag", "2b", 0, 0, 0.5], ["Br", "8i", 0.2132, 0.2132, 0.3196]], "relaxed_in": "r²SCAN+rVV10", "before_relaxation": {"source": "a calculated one from the Alexandria database", "space_group": "I-42m", "cell": {"a": 7.018, "c": 10.247}, "sites": [["Rb", "2a", 0, 0, 0], ["Li", "4d", 0, 0.5, 0.25], ["Ag", "2b", 0, 0, 0.5], ["Br", "8i", 0.2111, 0.2111, 0.3305]]}}, "notes_on_the_results": {"notes": ["DFT reaches this structure both by itself and after a learned potential has taken the relaxation's first steps. No distortion of lower symmetry was looked for, except any that an order of spins or orbitals brings, so the crystal may be unstable against one.", "Through its 4 Br, Li shares corners with 4 Li (Li–Br–Li 148°) and 4 Ag. Through its 4 Br, Ag shares corners with 8 Li. That count leaves out Rb.", "No moments survive from a start with parallel spins.", "The band gap is indirect, from the zone-boundary point k = (0, 0, 1) to Γ. The least direct gap lies at Γ. Here k is in the reciprocal axes of the conventional cell."], "on_the_method": {"known_error": "On compounds with a large volume per atom in our tests, it missed measured formation enthalpies by 0.06 eV per atom and volumes by 1.7% on average. Its competing phases and elements may have used any of our builds. Put on one zero, their energies agreed within 0.13 meV per atom in nine of ten, but about one magnetic run in fifty ended in another state."}}, "run_times": {"relaxation_and_ground_state": ["The learned potential PET-MAD, first guess at the structure, which DFT may not use (8 atoms): 18 s on 4 vCPUs (Intel Xeon).", "r²SCAN+rVV10 single point, 3 runs (8 atoms): from 12 s (192 k-points) to 23 s (75 k-points, spin-polarised) on 4 vCPUs (Intel Xeon), summing to 54 s.", "r²SCAN+rVV10 relaxation, 3 runs (8 atoms): from 11 s (3×3×3 k-mesh, 6 steps) to 20 s (75 k-points, 5 steps) on 4 vCPUs (Intel Xeon), summing to 42 s.", "r²SCAN+rVV10 single point with band energies, 2 runs (8 atoms, 75 k-points): 9 s (bands at 6 k-points) and 22 s (bands at 34 k-points) on 4 vCPUs (Intel Xeon).", "Together these used 9.7 vCPU-minutes."]}}